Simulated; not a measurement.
{"formula": "Ti2Rh3Al", "space_group": "P-3m1", "property": "orbital make-up of the electronic states", "method": {"name": "r²SCAN, with Löwdin's projections of the states", "program": "our DFT code", "known_error": "In our tests on 61 crystals, our DFT code and VASP agreed within 0.05 eV on a centre and 1 point on a share nine times in ten, but another choice of orbitals often changes a share by 10 to 60% of itself, and typically moves a centre by 0.1 eV, or by 0.3 for an early metal's d and 0.7 for a metal's p."}, "notes": ["Our DFT code projects the states on free atoms' orbitals, made orthogonal by Löwdin's method, and our own script averages over energy, so counts and shares are approximate.", "A shell's centre is the mean energy of the middle 80% of its filled states, over all its element's atoms, and its marks are the means around their 10% and 90% points. Its count includes its share of the bonds, so a formally empty shell has one too.", "Energies are from the Fermi level, and states are counted down to −12 eV, or −17 for Ti 3d and Al 3p. A shell may have gaps between its marks, so its centre is a mean and needn't be a level. Weight in a distant band can pull a mark far out, and the centre too.", "Densities of states are of both spins, and are converged to about 5%, except beside narrow peaks and in dips. Those at the Fermi level are averaged over about 0.1 eV, so beside a steep edge they take in its tail.", "The rest of the states lies in shells that aren't named, such as most elements' outer s, or in no orbital, as between the atoms. Most metals' empty p shells aren't projected on, so their neighbours' counts and shares take in part of that weight."], "values": {"filled_shells": {"Ti 3d": {"electrons_per_atom": 2.7, "centre_eV": -2.86, "lower_mark_eV": -5.2, "upper_mark_eV": -0.3}, "Rh 4d": {"electrons_per_atom": 8.4, "centre_eV": -3.58, "lower_mark_eV": -5.2, "upper_mark_eV": -1.9}, "Al 3p": {"electrons_per_atom": 2.3, "centre_eV": -4.1, "lower_mark_eV": -6.1, "upper_mark_eV": -1.1}}, "states_at_the_fermi_level_per_eV_per_atom": 0.79, "mean_states_per_eV_per_atom_in_ranges_from_the_fermi_level": {"−1.5 to 0 eV": 0.41, "−0.3 to 0 eV": 0.71, "0 to 0.3 eV": 0.86, "0 to 1.5 eV": 1.25}, "shares_at_the_fermi_level_percent": {"Ti 3d": 45, "Rh 4d": 42, "Al 3p": 5, "the rest": 8}, "states_at_the_fermi_level_per_eV_per_atom_of_its_element": {"Ti 3d": 1.06, "Rh 4d": 0.66, "Al 3p": 0.26}}, "structure": {"cell": {"a": 4.294, "c": 10.723}, "sites": [["Ti", "1a", 0, 0, 0], ["Ti", "1b", 0, 0, 0.5], ["Ti", "2d", "1/3", "2/3", 0.1685], ["Rh", "2c", 0, 0, 0.2563], ["Rh", "2d", "1/3", "2/3", 0.4188], ["Rh", "2d", "1/3", "2/3", 0.9003], ["Al", "2d", "1/3", "2/3", 0.6624]], "relaxed_in": "r²SCAN", "starting_structure": "a calculated one from the Alexandria database"}, "ground_state": {"method": "r²SCAN", "program": "our DFT code", "energy_above_hull_meV_per_atom": 33, "magnetic_order": "none"}, "notes_on_the_results": {"notes": ["Within 1.5 eV of the Fermi level the density of states, per eV and atom and averaged over about 0.1 eV, is highest (1.63) at +0.90 eV. Within 1.5 eV of the Fermi level it is lowest (0.081) at −0.75 eV."]}, "run_times": {"this_property": ["Our DFT code, r²SCAN single point with density of states (12 atoms, 400 k-points, 1,944-point k-mesh for the density of states): 19 s on 16 vCPUs (AMD EPYC)."]}}